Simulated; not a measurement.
{"series": "Core levels of the products of the adsorption of the hydrogen halides on bare C54-TiSi₂(001)", "what_changes": "the halogen", "about": "These values are gathered from the members' own records, and the series may have further members that aren't given here. A pair of members is compared in the methods that have both. The methods disagree on it if two put it in opposite orders, each by more than any stated margin, and it's otherwise too close to tell if one is within that margin. Signs are counted likewise. A percentage is null where the mean size is within the margin. Agreement between methods doesn't show that they're right.", "quantities": [{"quantity": "shift of the named atom's line from the free molecule's, in eV", "methods_and_checks": ["Plane-wave PAW DFT in VASP 6.6.1, as the difference of total energies with and without a core hole, corrected on a surface for the hole's periodic images. Each functional takes the same structure, which r²SCAN+rVV10 in our DFT code relaxed, mostly from a learned potential's proposal. Each element's binding energies are tied to one measured line, so the functionals' agreement on their size shows little, and it's their changes between members that test them. The runs have a frozen core, and on our test molecules r²SCAN's 2p shifts of Al, Si, P and S were on average 6 to 7% larger than all-electron PySCF's, by up to 0.6 eV, and some metals' were off by as large a share or more. A small shift whose initial- and final-state parts nearly cancel can be off by a larger one. A member with unlike atoms of an element gives the sort that its note names. Unless the quantity names an element, that atom can be of another element from one member to the next, as the one that binds comes first. Outside metals each face has its own zero, its vacuum level, so a change of binding energy between faces includes that of their potentials, and spectra wouldn't show it as it stands. Members can differ in their site and coverage, and their own records have the known errors."], "members": [{"member": "HCl", "note": "2p3/2 of Cl, bonded to 2 Ti of the surface; counted from free HCl's Cl bonded to H; its own record has a doubt; its sort is unchecked against measurements", "r²SCAN": -4.88, "RPBE": -4.97, "PBEsol": -4.74}, {"member": "HBr", "note": "3d5/2 of Br, bonded to Ti of the surface; counted from free HBr's Br bonded to H; its sort is unchecked against measurements", "r²SCAN": -5.1, "RPBE": -5.14, "PBEsol": -4.95}], "agreement": {"margin": 0.1, "all methods": {"on_each_member's_sign": {"agree": 2, "disagree": 0}, "on_each_pair's_order": {"agree": 1, "disagree": 0}}, "RPBE against r²SCAN": {"on_each_member's_sign": {"agree": 2, "disagree": 0}, "on_each_pair's_order": {"agree": 1, "disagree": 0}, "mean_difference": -0.065, "mean_absolute_difference_as_percent_of_the_mean_size": 1.3, "mean_absolute_difference_in_changes_between_members_as_percent_of_their_mean_size": 22.7}, "PBEsol against r²SCAN": {"on_each_member's_sign": {"agree": 2, "disagree": 0}, "on_each_pair's_order": {"agree": 1, "disagree": 0}, "mean_difference": 0.145, "mean_absolute_difference_as_percent_of_the_mean_size": 2.9, "mean_absolute_difference_in_changes_between_members_as_percent_of_their_mean_size": 4.5}}}, {"quantity": "shift from the substrate's own line, of a surface atom that the species has changed, in eV", "methods_and_checks": ["Plane-wave PAW DFT in VASP 6.6.1, as the difference of total energies with and without a core hole, corrected on a surface for the hole's periodic images. Each functional takes the same structure, which r²SCAN+rVV10 in our DFT code relaxed, mostly from a learned potential's proposal. Each element's binding energies are tied to one measured line, so the functionals' agreement on their size shows little, and it's their changes between members that test them. The runs have a frozen core, and on our test molecules r²SCAN's 2p shifts of Al, Si, P and S were on average 6 to 7% larger than all-electron PySCF's, by up to 0.6 eV, and some metals' were off by as large a share or more. A small shift whose initial- and final-state parts nearly cancel can be off by a larger one. A member with unlike atoms of an element gives the sort that its note names. Unless the quantity names an element, that atom can be of another element from one member to the next, as the one that binds comes first. Outside metals each face has its own zero, its vacuum level, so a change of binding energy between faces includes that of their potentials, and spectra wouldn't show it as it stands. Members can differ in their site and coverage, and their own records have the known errors."], "members": [{"member": "HCl", "note": "2p3/2 of surface Ti bonded to 5 Si, and to Cl of the species; its own record has a doubt; its sort is unchecked against measurements", "r²SCAN": 0.86, "RPBE": 0.79, "PBEsol": 0.8}, {"member": "HBr", "note": "2p3/2 of surface Ti bonded to 8 Si, and to Br of the species; its sort is unchecked against measurements", "r²SCAN": 0.87, "RPBE": 0.8, "PBEsol": 0.8}], "agreement": {"margin": 0.1, "all methods": {"on_each_member's_sign": {"agree": 2, "disagree": 0}, "on_each_pair's_order": {"agree": 0, "disagree": 0, "too_close_to_tell": 1}}, "RPBE against r²SCAN": {"on_each_member's_sign": {"agree": 2, "disagree": 0}, "on_each_pair's_order": {"agree": 0, "disagree": 0, "too_close_to_tell": 1}, "mean_difference": -0.07, "mean_absolute_difference_as_percent_of_the_mean_size": 8.1, "mean_absolute_difference_in_changes_between_members_as_percent_of_their_mean_size": null}, "PBEsol against r²SCAN": {"on_each_member's_sign": {"agree": 2, "disagree": 0}, "on_each_pair's_order": {"agree": 0, "disagree": 0, "too_close_to_tell": 1}, "mean_difference": -0.065, "mean_absolute_difference_as_percent_of_the_mean_size": 7.5, "mean_absolute_difference_in_changes_between_members_as_percent_of_their_mean_size": null}}}]}